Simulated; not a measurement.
{"formula": "U2N3", "space_group": "P-3m1", "property": "electric field gradients and quadrupole couplings", "method": {"name": "r²SCAN", "program": "dft", "known_error": "In our tests on 74 crystals, none a known magnet or with a U, 83 quadrupole couplings lay typically 10% from the measured ones, but small ones can be far off, and in four salts with nearly degenerate d orbitals Fe's Mössbauer splittings were mostly 1.6 to 3 times too large."}, "notes": ["The gradients are for atoms at rest. Vzz is the tensor's principal value of largest size. A coupling is the size of eQVzz/h, for the isotope's tabulated quadrupole moment Q (Stone, IAEA, INDC(NDS)-0833, 2021). A site's number counts its element's sites in the structure's order.", "Spin–orbit coupling is left out, which can move the gradients at and beside U. In our tests it moved some heavy elements' by next to nothing, and Bi's in Bi₂Se₃ by over half.", "The gradients are those of the magnetic state, whose order, uneven filling of the orbitals or slight distortion can give a site a gradient or an asymmetry that the structure's symmetry forbids. Where it makes a site's atoms differ, the largest is given. An NQR line leaves out the hyperfine field of that order, which would split it.", "The remaining notes are on the crystal's structure and ground state.", "A real form can lie above another if it is made at high pressure or temperature. DFT can also misrank two forms, as r²SCAN puts rutile above anatase, and hcp Co above bcc.", "A partly filled 5f shell has several states in r²SCAN, and a calculation can end in one that is up to 0.1 eV per atom above the lowest, with another gap and another ranking of the magnetic orders. In our tests, r²SCAN's volumes for metals with moments on uranium ran from 4% too small to 7% too large. In our tests against measurement, r²SCAN bound U₂N₃ too strongly, by 0.12 to 0.15 eV per atom, though it had UN's formation energy right.", "DFT can miss strong correlation in the 5f bands of uranium, so the real states at the Fermi level may be quite different.", "r²SCAN can give a metal moments that are too large, or that the real one lacks, and can choose the wrong order."], "caution": "The crystal's structure or ground state is in some doubt; see the notes after the results.", "values": {"sites": {"U": {"Vzz_1e21_V_per_m2": null}, "N1": {"Vzz_1e21_V_per_m2": 0.18, "asymmetry": 0.0, "Vzz_axis": "along c", "isotope": "14N", "quadrupole_coupling_size_MHz": 0.088, "highest_NQR_line_MHz": 0.066}, "N2": {"Vzz_1e21_V_per_m2": 0.72, "asymmetry": 0.0, "Vzz_axis": "along c (towards a neighbouring U)", "isotope": "14N", "quadrupole_coupling_size_MHz": 0.357, "highest_NQR_line_MHz": 0.268}}}, "structure": {"cell": {"a": 3.713, "c": 5.747}, "sites": [["U", "2d", "1/3", "2/3", 0.2415], ["N", "1a", 0, 0, 0], ["N", "2d", "1/3", "2/3", 0.6478]], "relaxed_in": "r²SCAN", "starting_structure": "a calculated one from the Materials Project"}, "ground_state": {"method": "r²SCAN", "program": "dft", "energy_above_hull_meV_per_atom": 27, "magnetic_order": "ferromagnetic"}, "notes_on_the_results": {"notes": ["In 10²¹ V/m², Vzz comes out as +23.0 (asymmetry 0.00) at U. That isn't given as a value, since the f shell may be partly filled, and this calculation can't be relied on for which of its orbitals are filled.", "By Löwdin's projections, N1's p orbital along the axis of Vzz holds 1.32 electrons, and the two across it 1.32 each on average; N2's p orbital along the axis of Vzz holds 1.29 electrons, and the two across it 1.30 each on average. These counts move charge from anions to cations, so they compare only between sites with like neighbours, and to about 0.03 electron. In our tests an imbalance of under 0.2 electron followed the gradient poorly.", "The remaining notes are on the crystal's structure and ground state.", "The crystal lies 27 meV per atom above another structure of this formula, a measured one (COD 4124681) in space group Ia-3.", "The ground state's moments on uranium are the spins alone, without the orbital moments that spin–orbit coupling brings. The real moments on uranium, and their order, may be quite different, and in many such metals they vanish."]}, "run_times": {"this_property": ["r²SCAN single point with electric field gradients, 2 runs (5 atoms, spin-polarised): 35 s (3,179 k-points) and 56 s (6,776 k-points) on 16 vCPUs (AMD EPYC).", "r²SCAN single point (5 atoms, 1,521 k-points, spin-polarised): 43 s on 4 vCPUs (AMD EPYC).", "Together these used 27 vCPU-minutes."]}}